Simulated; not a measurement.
{"formula": "RuPS", "space_group": "P2_1", "property": "band gap", "method": {"name": "HSE06, without phonons or spin–orbit coupling, but for the values that name the coupling", "program": "dft", "known_error": "In our tests on 13 compounds of Ru, Rh or Os without moments, to which it gave under 2.3 eV, HSE06's gap was always wider than the measured one, by 0.35 eV on average."}, "notes": ["HSE06's band edges were sought on its k-mesh, at points where the ground state's bands lie at or near their edges, and where its own levels pointed to a narrower gap. So a place that symmetry doesn't fix is usually taken from those bands, and is only rough.", "Coordinates of k are in the reciprocal axes of the conventional cell."], "values": {"band_gap_eV": 1.79, "gap_type": "indirect", "valence_top_at": "zone-boundary point k = (0.5, 0, 0)", "conduction_bottom_at": "Γ", "least_direct_gap_eV": 2.17, "least_direct_gap_at": "near k = (0.05, 0.43, −0.33)", "band_gap_with_spin_orbit_eV": 1.78}, "structure": {"cell": {"a": 5.777, "b": 5.774, "c": 5.849, "beta": 111.7}, "sites": [["Ru", "2a", 0.2252, 0, 0.458], ["Ru", "2a", 0.2243, 0.4962, 0.9607], ["P", "2a", 0.1615, 0.1296, 0.0676], ["P", "2a", 0.3427, 0.6228, 0.3833], ["S", "2a", 0.1641, 0.3815, 0.5631], ["S", "2a", 0.3411, 0.8891, 0.8862]], "relaxed_in": "r²SCAN", "starting_structure": "a calculated one from the Alexandria database"}, "ground_state": {"method": "r²SCAN", "program": "dft", "energy_above_hull_meV_per_atom": 47, "band_gap_eV": 1.11, "magnetic_order": "none"}, "notes_on_the_results": {"notes": ["The gap with spin–orbit coupling is HSE06's, less the 0.01 eV that the coupling takes from the gap in r²SCAN on this structure.", "The remaining notes are on the crystal's structure and ground state.", "The crystal lies 47 meV per atom above another structure of this formula, one from our own calculations in space group P2_1/c."]}, "run_times": {"this_property": ["HSE06 single point with band energies (12 atoms, 80 k-points, bands at 8 k-points): 36 s on 16 vCPUs (AMD EPYC).", "r²SCAN+SOC single point with band energies (12 atoms, 48 k-points, with a search for the band edges over many further k-points): 28 s on 16 vCPUs (AMD EPYC).", "Together these used 17 vCPU-minutes.", "Of these, the runs added for a study of the band edges with spin–orbit coupling (methods run: r²SCAN+SOC) used 7.5 vCPU-minutes.", "A calculation may also rest on runs that weren't added for it."]}}